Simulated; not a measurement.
{"formula": "Fe2V2O7", "space_group": "C2/m", "property": "relaxed structure and formation energy", "method": {"name": "r²SCAN+U (U = 2.5 eV on Fe and 1 eV on V)", "program": "dft", "known_error": "On oxides and halides with a U in our tests, it missed measured formation enthalpies by 0.03 eV per atom and volumes by 1% on average. Its competing phases and elements may have used one too. Put on one zero, their energies agreed within 0.13 meV per atom in nine of ten, but about one magnetic run in fifty ended in another state."}, "notes": ["A learned potential took the relaxation's first steps, and DFT finished it. No distortion of lower symmetry was looked for, except any that an order of spins or orbitals brings, so the crystal may be unstable against one.", "The hull is built from a list of measured and predicted phases of these elements, in the same method. Most of those were relaxed by a learned potential and then loosely by DFT, which in a few left the potential's cell as it was.", "The energies of the metals with a U, and of O₂, F₂ and Cl₂, each have a shift that is fitted to measured formation enthalpies.", "A label such as O1 counts that element's sites, in the structure's order.", "The formation energy is relative to Fe's fitted energy, V's fitted energy and O₂'s fitted energy.", "Our list of phases has no other structure of this formula, so none was compared.", "Its gap is called direct or indirect in the zone of the magnetic cell, which is twice as large as the crystal's primitive cell and folds its bands.", "In our tests on oxides, the gap in r²SCAN with a U missed measured ones by 0.5 eV on average, and was about as often too wide as too narrow.", "r²SCAN+U can choose the wrong magnetic order, or give one to a crystal that really has none."], "caution": "Some of these results are doubtful; see the notes after them.", "structure": {"cell": {"a": 6.408, "b": 8.749, "c": 4.922, "beta": 101.19}, "sites": [["Fe", "4g", 0, 0.3108, 0], ["V", "4i", 0.247, 0, 0.3979], ["O", "2c", 0, 0, 0.5], ["O", "4i", 0.4163, 0, 0.7199], ["O", "8j", 0.2367, 0.1638, 0.2062]], "relaxed_in": "r²SCAN+U (U = 2.5 eV on Fe and 1 eV on V)", "before_relaxation": {"source": "a calculated one from the Open Quantum Materials Database", "space_group": "C2/m", "cell": {"a": 6.367, "b": 8.729, "c": 4.953, "beta": 100.77}, "sites": [["Fe", "4g", 0, 0.3104, 0], ["V", "4i", 0.2516, 0, 0.3961], ["O", "2c", 0, 0, 0.5], ["O", "4i", 0.4218, 0, 0.7237], ["O", "8j", 0.2348, 0.1676, 0.2061]]}}, "values": {"formation_energy_eV_per_atom": -2.085, "energy_above_hull_meV_per_atom": 33, "band_gap_eV": 0.81, "gap_is_direct": false, "least_direct_gap_eV": 0.87, "density_g_per_cm3": 3.99, "volume_Å3_per_atom": 12.3, "magnetic_order": "antiferromagnetic", "kind_of_order_is_decided_in_this_method": true, "net_moment_μB_per_formula_unit": 0.0, "dimensions_of_bonding": 3, "is_polar": false, "nearest_neighbours_Å": {"V–O": 1.71, "Fe–O": 2.09}, "neighbours": {"Fe": "6 O (2 at 2.09, 2 at 2.14 and 2 at 2.15 Å)", "V": "5 O (4 at 1.71 to 1.75 and 1 at 2.34 Å)", "O1": "2 V at 1.75 Å (180° apart)", "O2": "2 V at 1.74 and 2.34 Å and 2 Fe at 2.15 Å", "O3": "1 V at 1.71 Å and 2 Fe at 2.09 and 2.14 Å"}, "shortest_distances_of_other_pairs_Å": {"V–V": 3.2, "Fe–V": 3.23, "Fe–Fe": 3.31}, "lowest_mixture_of_other_formulas": [{"formula": "VO2", "space_group": "P2_1/c", "share_of_atoms": 0.545, "formation_energy_eV_per_atom": -2.465, "structure_is_from": "our own calculations"}, {"formula": "Fe2O3", "space_group": "R-3c", "share_of_atoms": 0.455, "formation_energy_eV_per_atom": -1.703, "structure_is_from": "the Materials Project"}], "energy_above_that_mixture_meV_per_atom": 33}, "notes_on_the_results": {"notes": ["Through its 6 O, Fe shares edges with 3 Fe and 2 V, and corners with 4 V. Through its 5 O, V shares edges with 2 Fe and 1 V, and corners with 4 Fe and 1 V (V–O–V 180°).", "The relaxed crystal is itself among the listed phases, one built by analogy with a form of Mn₂V₂O₇.", "Occupations of the d shells' natural orbitals, out of 1 for each spin, with U = 2.5 eV on Fe and 1 eV on V: Fe, majority 1.00 × 2, 0.99, 0.98 × 2 and minority 0.97, 0.11, 0.08, 0.04 × 2; V, majority 0.36 × 2, 0.33, 0.30, 0.28 and minority 0.36 × 2, 0.32, 0.27, 0.25.", "The electrons with a U may settle in several states, and this is the lowest that a search found in this cell."]}, "run_times": {"relaxation_and_ground_state": ["The learned potential PET-OMat, first guess at the structure, which DFT may not use (11 atoms): 9 s on 4 vCPUs (Intel Xeon).", "r²SCAN+U single point, 11 runs: from 9 s (11 atoms, 144 k-points, light settings) to 28 s (11 atoms, 144 k-points, spin-polarised, light settings) on 4 vCPUs (AMD EPYC), summing to 2.9 min.", "r²SCAN+U single point, 13 runs (spin-polarised): from 8 s (22 atoms, 75 k-points, light settings) to 24 s (44 atoms, 36 k-points, light settings) on 16 vCPUs (AMD EPYC), summing to 2.9 min.", "r²SCAN+U search for the lowest filling of the orbitals, 2 runs (spin-polarised, light settings): 14 s (22 atoms, 12 k-points) and 69 s (11 atoms, 3×3×3 k-mesh) on 4 vCPUs (AMD EPYC).", "r²SCAN+U relaxation (11 atoms, 144 k-points, spin-polarised, 7 steps): 16 s on 16 vCPUs (AMD EPYC).", "r²SCAN+U single point with band energies, 3 runs (22 atoms, 144 k-points, spin-polarised): from 18 s (bands at 21 k-points) to 49 s (bands at 146 k-points) on 16 vCPUs (AMD EPYC), summing to 87 s.", "Together these used 91 vCPU-minutes."]}}